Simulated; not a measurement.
{"material": "amorphous Si₆₃Mg₃₇ oxynitride with 30% N", "nominal_atomic_percent": {"Mg": 15.31, "N": 17.59, "O": 41.04, "Si": 26.06}, "how_its_cells_were_made": "The learned potential PET-MAD-S 1.6 cooled 6 melts of about 102 atoms (starting temperature 3400 to 4000 K) at 75 to 88 K/ps, with its pressure corrected to DFT's, to 45% of their starting temperature, and then to 300 K in a few ps. VASP, in r²SCAN+rVV10 without spin, then relaxed each glass's atoms and volume at 0 K. Springs kept the hot anions from pairing. So fast a quench leaves more disorder than a real glass has, and the composition may really crystallise or unmix.", "cell": "Number 1 of 6. One cell's values scatter about the glass's.", "atoms_in_the_cell": {"Mg": 16, "N": 18, "O": 43, "Si": 27}, "structure": {"method": "A learned potential's quench, last relaxed in r²SCAN+rVV10 by our DFT code.", "cubic_cell_side_angstrom": 10.86, "positions_angstrom": {"Mg": [[10.74, 6.43, 1.45], [5.24, 6.62, 1.13], [7.67, 1.64, 4.37], [6.28, 8.87, 9.99], [10.65, 3.63, 2.43], [4.88, 9.39, 6.72], [2.4, 2.03, 10.57], [6.08, 2.95, 7.75], [7.99, 5.01, 0.89], [8.52, 2.65, 9.77], [0.14, 2.3, 4.99], [6.11, 0.96, 10.29], [7.1, 10.34, 1.76], [4.78, 1.38, 5.75], [1.62, 9.67, 7.41], [3.69, 10.35, 0.23]], "N": [[9.22, 6.63, 0.13], [8.66, 9.95, 7.53], [1.84, 1.32, 8.74], [2.89, 7.98, 7.24], [4.84, 5.96, 7.56], [3.25, 3.79, 0.42], [7.21, 1.49, 8.6], [9.48, 6.62, 5.17], [1.43, 2.21, 3.33], [0.12, 9.13, 8.86], [5.27, 5.24, 4.97], [3.74, 6.4, 9.65], [8.67, 9.05, 1.84], [2.64, 8.81, 10.42], [0.24, 0.49, 6.52], [3.26, 4.57, 3.12], [9.14, 7.07, 8.17], [0.72, 3.2, 6.91]], "O": [[5.94, 4.83, 0.83], [9.11, 1.86, 3.1], [0.21, 9.15, 0.76], [0.91, 8.07, 5.61], [9.3, 5.45, 2.57], [6.13, 0.04, 6.48], [9.3, 4.63, 6.96], [10.09, 2.41, 8.56], [3.4, 10.74, 7.06], [3.05, 6.42, 1.24], [8.18, 4.66, 9.56], [0.99, 4.84, 1.56], [6.33, 2.75, 5.62], [2.34, 0.67, 1.19], [5.58, 7.89, 5.79], [4.14, 1.97, 3.61], [4.34, 2.17, 7.44], [6.26, 3.37, 3.13], [8.51, 0.92, 5.97], [2.86, 4.19, 8.11], [5.0, 6.86, 2.92], [0.25, 10.58, 2.84], [8.04, 0.94, 0.66], [7.24, 5.96, 6.62], [10.49, 4.08, 4.35], [8.97, 3.3, 0.86], [5.14, 3.85, 9.44], [2.87, 3.29, 5.44], [5.38, 2.26, 0.98], [10.77, 1.64, 1.17], [6.35, 0.77, 3.09], [1.63, 5.6, 6.32], [10.77, 7.98, 3.12], [5.67, 10.19, 0.41], [3.05, 6.86, 4.64], [6.75, 7.6, 0.51], [4.13, 0.9, 9.71], [9.69, 9.43, 5.06], [5.14, 8.6, 8.54], [10.68, 4.99, 9.1], [8.31, 8.95, 9.94], [7.95, 4.45, 4.58], [1.01, 6.98, 10.57]], "Si": [[2.64, 7.14, 10.68], [2.13, 4.11, 6.66], [0.56, 1.64, 7.75], [8.33, 8.02, 0.52], [1.09, 0.98, 2.17], [4.1, 7.39, 8.24], [4.12, 4.99, 8.73], [7.48, 0.4, 7.34], [10.4, 7.99, 4.75], [2.21, 7.1, 5.99], [9.34, 8.79, 8.62], [5.75, 6.39, 6.18], [2.84, 3.05, 3.8], [4.15, 5.94, 3.86], [0.92, 8.69, 10.25], [3.44, 1.06, 8.21], [9.11, 1.81, 1.48], [6.4, 4.06, 4.62], [5.49, 2.05, 2.63], [2.59, 4.84, 1.56], [9.28, 5.87, 9.47], [10.4, 3.94, 7.9], [9.33, 5.19, 4.16], [8.81, 6.2, 6.73], [4.91, 3.75, 0.27], [10.31, 9.3, 2.17], [9.63, 10.56, 6.25]]}}, "density": {"method": "The volume that VASP's r²SCAN+rVV10 gave after the learned potential's quench.", "known_error": "It was 4% from the measured density (root mean square) in 45 oxide glasses and dense films.", "g_per_cm3": 2.71}, "thermal_conductivity": {"method": "Calculated by the harmonic theory of Allen and Feldman, in r²SCAN+rVV10 without spin, by our plane-wave PAW DFT code. That relaxed the cell's atoms again at its volume, to 0.003 eV/Å, and found its force constants by perturbation theory, at 500 eV and Γ. They were interpolated to 4×4×4 wavevectors, with the long-ranged forces of the Born charges. A mode's diffusivity sums its couplings to the others by the heat flux, and we gave that sum's delta function a Gaussian's standard deviation of 1.4 meV, which is four spacings of the lower half of the modes. The modes have Bose–Einstein statistics, and the structure is frozen at every temperature. Anharmonicity, the long free paths of sound waves, any electrons' heat and a film's interfaces are left out.", "known_error": "It usually reads low, and it failed its check on films. For about 55 bulk oxide glasses at room temperature, it gave a median 0.8 of the measured value, and 0.65 to 1.1 for eight in ten. About a quarter of those were measured as diffusivities, which we multiplied by our own heat capacities. For 19 oxide and nitride films the median was 0.8 too, but that range was 0.5 to 1.6, and it predicted the changes between one laboratory's films no better than assuming none. In–Zn and In–Ga–Zn oxides read 0.45 to 0.75, and no oxide of Hf or Zr could be checked. Other temperatures are nearly unchecked, and the cold values can be much lower still, as Si₃N₄'s was at 100 K.", "at_300_k_w_per_m_k": 1.07, "along_x_y_and_z_at_300_k_w_per_m_k": [1.16, 0.998, 1.04], "by_temperature_w_per_m_k": {"100 K": 0.465, "150 K": 0.697, "200 K": 0.862, "250 K": 0.979, "300 K": 1.07, "400 K": 1.18, "500 K": 1.25, "600 K": 1.29}}, "dielectric_response": {"method": "Perturbation theory in r²SCAN+rVV10 by our DFT code, on a shifted 2×2×2 mesh, with the ions' part from the harmonic modes at Γ. One soft mode can dominate that part in a cell.", "known_error": "These weren't themselves checked against measurements. In 356 oxide cells both constants were a median 2% above those of a method in VASP, whose static constant erred by about 25% against measured oxides. That one was 1.6 to 1.8 times too high for five of nine films with much La or Zr, and only 0.4 to 0.6 of the four highest measured constants, those of Nb₂O₅, SrTa₂O₆, LaLuO₃ and a bismuth borate.", "electronic_dielectric_constant": 2.84, "static_dielectric_constant": 7.07, "mean_born_charges_e": {"Mg": 2.04, "N": -2.12, "O": -1.8, "Si": 3.07}}, "run_times": ["r²SCAN+rVV10 relaxation, perturbation theory with a field and Allen–Feldman sums in our DFT code (104 atoms): 437 s on 16 vCPUs (AMD EPYC)."]}